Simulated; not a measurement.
{"material": "amorphous SiO₂/largely crystalline HfO₂ with an oxide layer of 75% Mo and 25% Dy", "family": "dipole layers between amorphous silica and largely crystalline hafnia", "design": {"dopant": "Mo", "codopant": "Dy", "share": 25}, "added_cations_1e14_per_cm2": {"Dy": 1.81, "Mo": 5.44}, "method": "Learned potentials made this structure. NEP89 quenched the two films, and PET-MAD relaxed them, and then, with every mass set to 25 u, melted the middle of the stack at 5000 K, held it at 3200 K for 4.5 ps, cooled it to 1400 K in 9 ps and then to 100 K, and relaxed it. r²SCAN in our DFT code at 500 eV (PAW, Γ point, dipole correction) then relaxed it for up to 12 steps, towards 0.12 eV/Å. Atoms tagged 0 stayed where the potentials put them, and those tagged 2 moved as one body. The undoped stacks' and crystalline oxides' values were calculated beforehand in our DFT code, with the same PAW files. A threshold shift is the vacuum step of a blank, which is the same stack with a layer of HfO₂, less this stack's. The learned potential is poor for open 4f shells, so it melted Y in place of Dy, and only the DFT relaxation tells the two apart. There Dy is trivalent, with its 4f electrons held in the core, so their levels are left out of the gap.", "check_against_measurements": "This method missed its check: for six elements, differences between mean shifts were 0.32 V off, where 0.25 was allowed and predicting no change gives 0.44. That supports a large change's direction, and not its size. The other quantities are unchecked. Measured with Dy alone, in other stacks: about −0.25 V from a 1 nm cap, of which an unknown share reached the interface (Van Elshocht et al., Journal of Vacuum Science and Technology B 27, 209, 2009). No measured shift was compared for Mo.", "limits": "There is no silicon channel, gate metal or fixed charge, and the layer was put at the interface by hand. The potentials have no explicit long-range electrostatics. PET-MAD's energies favour large dipoles more than r²SCAN's do, so it probably exaggerates differences between layers. The slab's free faces can set its gap. The melt's height is fixed by an assumed volume for each oxide, which the added thickness mostly repeats.", "note": "This is one small glass. Its step scatters from glass to glass by 0.6 to 1.2 V, depending on the layer, so only the mean of many is a prediction. A state's shares are as our DFT code divides it among the atoms, and another division would give other shares.", "caution": "Some of these results are doubtful; see the notes after them.", "zero_of_the_shifts": "The blank only adds HfO₂ to HfO₂, which should shift nothing, yet its vacuum step lies 0.26 ± 0.05 V from that of the stack with no layer, for an unknown cause. So the zero of these shifts is unsure by about that much, and those from the blank were mostly more negative than the measured ones. This layer's mean shift is negative from the blank and positive from the stack with no layer, so the calculation doesn't show which way it moves a threshold.", "threshold_shift_of_all_cells_V": {"mean": -0.153, "standard_error": 0.077, "cells": 123, "mean_from_the_stack_with_no_layer": 0.105}, "r2SCAN": {"vacuum_step_hafnia_less_silica_eV": -1.46, "slab_gap_eV": 2.762, "highest_filled_state_shares": {"O": 0.95, "Si": 0.0, "Hf": 0.03, "Mo": 0.01, "Dy": 0.0}, "lowest_empty_state_shares": {"O": 0.4, "Si": 0.0, "Hf": 0.02, "Mo": 0.58, "Dy": 0.01}, "threshold_shift_V": -0.217, "largest_force_left_eV_per_angstrom": 0.117, "dopants": {"Dy": {"effective_coordination_number": 6.63, "oxygen_bond_angstrom": 2.314, "share_of_its_oxygens_on_Si": 0.0, "share_of_its_oxygens_on_Hf": 0.64}, "Mo": {"effective_coordination_number": 3.71, "oxygen_bond_angstrom": 1.763, "share_of_its_oxygens_on_Si": 0.09, "share_of_its_oxygens_on_Hf": 0.39}}, "Si_O_Si_bridges": 46, "oxygens_on_one_Si": 4, "O_O_bonds": 0}, "structure_from_the_learned_potentials": {"cell_angstrom": [10.5, 10.5, 30.0], "elements": "O O O O Si O O Si Si Si O O Si O O O O Si Si O O O O O Si Si O Si O O O O O Si Si Si O Si Si Si Si O O O O O O Si O O O O O O O O O O Si Si Si O O Si O O Si O O O Si O O O Hf O O Hf O O O Hf O O Hf O Hf Hf O O O O Hf Hf Hf O O O Hf Hf O O O O O O O Hf Hf Hf Hf O O Hf Hf O O O O Hf O O Hf Hf O Hf O Hf O O O Hf O O O O O O Hf O O O O O Mo Mo Mo O O O O O O O O O O Mo O O O O O O O O Dy O Dy O O Mo Mo", "tags": "01001011111001110110111010011010100000000111001001101010000100000110111021211212122221222112111221122222221111111222111112112112121212122222121111111111111111111111111111111", "positions_angstrom": [[6.782, 2.084, 7.269], [9.563, 8.391, 10.434], [2.41, 1.189, 8.066], [6.141, 0.869, 5.029], [1.27, 6.163, 11.917], [6.708, 7.78, 6.298], [5.413, 7.36, 12.033], [10.446, 2.038, 10.643], [10.209, 5.068, 9.555], [6.603, 8.389, 11.603], [2.807, 3.09, 12.186], [4.824, 8.987, 5.15], [7.979, 6.825, 6.716], [5.078, 2.028, 11.74], [4.598, 6.119, 9.777], [0.893, 5.797, 10.379], [10.348, 5.186, 7.951], [2.417, 0.442, 9.517], [8.496, 7.429, 9.637], [9.706, 1.882, 7.672], [1.379, 1.318, 10.426], [8.004, 8.295, 12.462], [8.836, 5.858, 9.988], [5.014, 4.557, 7.466], [5.251, 0.667, 10.884], [10.426, 5.354, 6.336], [1.465, 5.712, 5.884], [1.991, 3.627, 13.478], [2.043, 9.402, 9.153], [2.702, 5.34, 8.162], [10.23, 3.508, 10.009], [10.083, 3.88, 5.779], [10.068, 2.194, 12.228], [9.359, 0.531, 8.506], [7.016, 2.098, 5.656], [4.957, 0.007, 5.757], [5.346, 5.989, 5.208], [6.513, 0.741, 8.126], [1.21, 9.049, 7.79], [5.143, 7.518, 5.817], [9.977, 2.309, 6.125], [7.02, 7.916, 10.099], [10.09, 9.852, 12.838], [1.069, 4.845, 12.861], [9.336, 6.486, 5.84], [7.905, 10.429, 8.145], [3.783, 0.288, 10.334], [2.366, 6.455, 7.034], [0.948, 1.643, 5.79], [5.979, 9.911, 11.628], [6.135, 1.109, 9.618], [7.331, 5.355, 6.905], [0.251, 7.333, 12.472], [8.602, 1.874, 5.316], [3.997, 3.595, 9.789], [1.222, 7.476, 7.58], [6.362, 3.542, 5.256], [3.753, 7.246, 6.68], [2.174, 0.802, 6.47], [4.41, 6.242, 11.413], [5.979, 4.816, 6.186], [10.334, 9.829, 8.065], [5.356, 10.391, 7.355], [4.13, 4.898, 8.782], [1.809, 9.721, 6.442], [2.859, 6.57, 11.841], [4.205, 3.359, 11.417], [3.577, 0.885, 5.65], [9.372, 0.986, 10.045], [4.807, 4.761, 11.982], [9.619, 8.481, 12.089], [8.545, 7.534, 8.035], [7.63, 5.628, 23.144], [7.484, 7.297, 15.019], [2.378, 6.747, 23.441], [9.422, 1.166, 21.32], [9.682, 5.278, 17.92], [9.38, 1.495, 23.442], [2.561, 3.599, 17.18], [7.628, 8.154, 22.952], [9.946, 0.243, 16.113], [4.128, 4.163, 24.541], [4.12, 2.906, 22.958], [5.878, 8.119, 24.904], [2.378, 1.498, 23.442], [4.19, 6.225, 19.417], [5.88, 6.745, 23.436], [4.128, 9.412, 24.539], [2.381, 5.313, 24.971], [9.153, 3.956, 20.429], [7.645, 6.225, 19.443], [0.625, 8.153, 22.955], [5.905, 7.41, 19.42], [0.548, 10.436, 20.739], [3.862, 10.364, 20.836], [5.882, 5.311, 24.964], [0.626, 2.904, 22.96], [2.282, 8.802, 17.552], [0.93, 10.234, 17.412], [5.879, 1.496, 23.441], [9.379, 2.868, 24.912], [2.376, 8.12, 24.91], [5.878, 0.06, 24.967], [2.38, 0.062, 24.968], [4.128, 0.381, 23.149], [7.628, 2.903, 22.957], [3.942, 1.007, 19.238], [0.001, 0.741, 14.218], [7.614, 5.112, 21.072], [2.371, 2.504, 18.853], [2.601, 7.637, 19.122], [2.138, 9.12, 20.568], [5.88, 6.414, 21.36], [0.628, 9.409, 24.539], [7.629, 9.408, 24.538], [9.379, 0.058, 24.969], [2.624, 1.098, 16.968], [9.443, 9.161, 21.088], [4.437, 8.759, 19.709], [7.812, 10.493, 20.832], [9.372, 6.38, 21.349], [7.629, 0.379, 23.15], [9.259, 7.777, 19.591], [4.275, 4.986, 20.974], [9.378, 8.117, 24.907], [0.587, 5.257, 20.85], [3.797, 3.473, 19.829], [7.63, 4.162, 24.537], [7.212, 9.896, 16.191], [9.378, 5.311, 24.966], [9.965, 2.486, 17.544], [0.629, 4.16, 24.544], [2.963, 4.356, 14.587], [5.878, 2.871, 24.909], [8.796, 7.826, 17.493], [0.629, 0.377, 23.149], [0.631, 5.626, 23.15], [2.377, 2.87, 24.914], [9.381, 6.745, 23.437], [4.12, 8.156, 22.955], [6.095, 3.894, 20.785], [4.128, 5.63, 23.15], [0.998, 3.806, 19.57], [2.426, 5.849, 21.371], [4.245, 0.887, 16.191], [7.368, 8.133, 16.474], [9.257, 3.771, 18.532], [7.544, 3.431, 18.076], [2.296, 1.096, 21.361], [7.323, 3.234, 12.254], [1.05, 0.974, 19.036], [1.482, 9.86, 15.1], [4.351, 9.571, 15.822], [7.635, 0.959, 19.106], [3.314, 8.995, 13.272], [0.58, 5.075, 15.835], [0.698, 6.841, 19.615], [2.903, 8.73, 14.87], [2.49, 6.248, 17.51], [5.641, 1.632, 17.037], [1.193, 2.367, 14.17], [7.333, 8.783, 19.811], [10.362, 9.372, 18.847], [5.924, 7.504, 17.404], [2.63, 7.02, 15.045], [8.925, 4.715, 13.826], [5.798, 2.229, 19.378], [8.679, 1.864, 14.56], [8.084, 1.288, 16.885], [5.85, 0.764, 21.232], [4.176, 1.602, 14.679], [8.699, 3.169, 13.208], [2.209, 5.086, 16.194]]}, "structure_after_r2SCAN": {"cell_angstrom": [10.5, 10.5, 30.0], "elements": "O O O O Si O O Si Si Si O O Si O O O O Si Si O O O O O Si Si O Si O O O O O Si Si Si O Si Si Si Si O O O O O O Si O O O O O O O O O O Si Si Si O O Si O O Si O O O Si O O O Hf O O Hf O O O Hf O O Hf O Hf Hf O O O O Hf Hf Hf O O O Hf Hf O O O O O O O Hf Hf Hf Hf O O Hf Hf O O O O Hf O O Hf Hf O Hf O Hf O O O Hf O O O O O O Hf O O O O O Mo Mo Mo O O O O O O O O O O Mo O O O O O O O O Dy O Dy O O Mo Mo", "tags": "01001011111001110110111010011010100000000111001001101010000100000110111021211212122221222112111221122222221111111222111112112112121212122222121111111111111111111111111111111", "positions_angstrom": [[6.782, 2.084, 7.269], [9.571, 8.414, 10.402], [2.41, 1.189, 8.066], [6.141, 0.869, 5.029], [1.284, 6.214, 11.877], [6.708, 7.78, 6.298], [5.437, 7.368, 12.023], [10.46, 2.054, 10.619], [10.216, 5.089, 9.55], [6.611, 8.409, 11.582], [2.814, 3.122, 12.137], [4.824, 8.987, 5.15], [7.979, 6.825, 6.716], [5.101, 2.049, 11.729], [4.598, 6.126, 9.766], [0.907, 5.837, 10.344], [10.348, 5.186, 7.951], [2.422, 0.442, 9.513], [8.499, 7.438, 9.633], [9.706, 1.882, 7.672], [1.383, 1.32, 10.417], [8.022, 8.345, 12.419], [8.844, 5.87, 9.998], [5.014, 4.557, 7.466], [5.254, 0.683, 10.88], [10.426, 5.354, 6.336], [1.465, 5.712, 5.884], [2.032, 3.709, 13.426], [2.052, 9.401, 9.149], [2.702, 5.34, 8.162], [10.248, 3.529, 10.007], [10.083, 3.88, 5.779], [10.106, 2.218, 12.212], [9.359, 0.531, 8.506], [7.016, 2.098, 5.656], [4.957, 0.007, 5.757], [5.346, 5.989, 5.208], [6.513, 0.741, 8.126], [1.21, 9.049, 7.79], [5.143, 7.518, 5.817], [9.977, 2.309, 6.125], [7.022, 7.926, 10.083], [10.11, 9.898, 12.788], [1.066, 4.887, 12.804], [9.336, 6.486, 5.84], [7.905, 10.429, 8.145], [3.784, 0.309, 10.338], [2.366, 6.455, 7.034], [0.948, 1.643, 5.79], [5.98, 9.925, 11.613], [6.135, 1.121, 9.612], [7.331, 5.355, 6.905], [0.269, 7.38, 12.435], [8.602, 1.874, 5.316], [4.015, 3.595, 9.776], [1.222, 7.476, 7.58], [6.362, 3.542, 5.256], [3.753, 7.246, 6.68], [2.174, 0.802, 6.47], [4.423, 6.261, 11.401], [5.979, 4.816, 6.186], [10.334, 9.829, 8.065], [5.356, 10.391, 7.355], [4.13, 4.898, 8.782], [1.809, 9.721, 6.442], [2.875, 6.61, 11.822], [4.228, 3.378, 11.4], [3.577, 0.885, 5.65], [9.373, 1.005, 10.041], [4.822, 4.781, 11.967], [9.635, 8.525, 12.053], [8.545, 7.534, 8.035], [7.774, 5.861, 22.98], [7.698, 7.466, 14.901], [2.522, 6.98, 23.277], [9.564, 1.38, 21.156], [9.815, 5.442, 17.773], [9.524, 1.728, 23.278], [2.79, 3.829, 17.046], [7.772, 8.387, 22.788], [10.042, 0.373, 16.015], [4.272, 4.396, 24.377], [4.264, 3.14, 22.794], [6.022, 8.353, 24.74], [2.522, 1.731, 23.278], [4.332, 6.438, 19.26], [6.024, 6.979, 23.272], [4.271, 9.646, 24.375], [2.525, 5.546, 24.807], [9.325, 4.184, 20.306], [7.787, 6.441, 19.282], [0.769, 8.386, 22.791], [6.046, 7.625, 19.27], [0.695, 10.654, 20.6], [4.003, 10.583, 20.67], [6.025, 5.545, 24.801], [0.77, 3.137, 22.796], [2.426, 9.015, 17.382], [1.065, 10.452, 17.289], [6.023, 1.729, 23.277], [9.523, 3.101, 24.749], [2.52, 8.353, 24.746], [6.022, 0.293, 24.804], [2.523, 0.295, 24.805], [4.272, 0.614, 22.985], [7.772, 3.137, 22.793], [4.096, 1.21, 19.068], [0.054, 0.834, 14.116], [7.763, 5.332, 20.904], [2.524, 2.721, 18.703], [2.74, 7.854, 18.966], [2.289, 9.342, 20.417], [6.026, 6.639, 21.198], [0.772, 9.642, 24.376], [7.773, 9.641, 24.374], [9.523, 0.292, 24.805], [2.749, 1.314, 16.814], [9.59, 9.371, 20.949], [4.579, 8.98, 19.532], [7.952, 10.685, 20.71], [9.51, 6.603, 21.193], [7.773, 0.612, 22.987], [9.404, 7.994, 19.45], [4.417, 5.207, 20.818], [9.522, 8.35, 24.743], [0.719, 5.468, 20.688], [3.93, 3.678, 19.702], [7.774, 4.395, 24.373], [7.34, 10.066, 16.064], [9.522, 5.544, 24.803], [10.142, 2.645, 17.384], [0.773, 4.394, 24.38], [3.034, 4.501, 14.454], [6.021, 3.104, 24.745], [8.975, 8.042, 17.369], [0.773, 0.61, 22.986], [0.775, 5.859, 22.987], [2.521, 3.104, 24.75], [9.524, 6.978, 23.274], [4.264, 8.389, 22.791], [6.235, 4.124, 20.63], [4.272, 5.863, 22.986], [1.118, 4.015, 19.387], [2.562, 6.048, 21.213], [4.388, 1.098, 16.083], [7.541, 8.309, 16.346], [9.458, 3.926, 18.405], [7.729, 3.571, 18.007], [2.447, 1.324, 21.199], [7.366, 3.288, 12.193], [1.214, 1.188, 18.905], [1.592, 10.011, 14.949], [4.48, 9.78, 15.738], [7.77, 1.113, 18.978], [3.481, 9.134, 13.23], [0.707, 5.198, 15.745], [0.837, 7.058, 19.474], [3.033, 8.903, 14.824], [2.556, 6.45, 17.407], [5.793, 1.862, 16.904], [1.243, 2.469, 14.144], [7.469, 8.986, 19.686], [10.534, 9.581, 18.726], [6.093, 7.667, 17.251], [2.767, 7.179, 14.972], [8.921, 4.821, 13.752], [5.955, 2.439, 19.242], [8.73, 1.984, 14.507], [8.209, 1.464, 16.791], [5.986, 0.995, 21.08], [4.314, 1.797, 14.565], [8.742, 3.266, 13.147], [2.34, 5.298, 16.062]]}, "notes_on_the_results": {"known_limit": "Where our DFT code holds a lanthanide's 4f shell in the core, it uses pslibrary's PAW files with an added f projector. That projector was set by agreement with VASP, so a repeat in VASP isn't wholly independent. "}, "run_times": ["melt and quench of 2 cells with the learned potential PET-MAD, 64 runs (173 atoms): 3,286 to 8,444 s each on 4 vCPUs (AMD EPYC, Intel Xeon).", "r²SCAN relaxation in our DFT code, 126 runs (173 atoms): 131 to 970 s each on 16 vCPUs (AMD EPYC, Intel Xeon).", "HSE06 single point in our DFT code, 4 runs (173 atoms): 811 to 1,374 s each on 16 vCPUs (AMD EPYC, Intel Xeon)."]}